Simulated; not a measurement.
{"series": "N on Sb in InSb", "what_changes": "the dopant's concentration, and with it the shape of its ordered array", "about": "These values are gathered from the members' own records, and the series may have further members that aren't given here. A pair of members is compared in the methods that have both. The methods disagree on it if two put it in opposite orders, each by more than any stated margin, and it's otherwise too close to tell if one is within that margin. Signs are counted likewise. A percentage is null where the mean size is within the margin. Agreement between methods doesn't show that they're right.", "quantities": [{"quantity": "free electrons for each dopant, with holes negative", "methods_and_checks": ["Plane-wave PAW calculations in VASP 6.6.1 (our patched build) of ordered supercells with the undoped lattice, on r²SCAN's structures (with rVV10 in a layered host), with no spin–orbit coupling. Our own script unfolds their bands onto the host's."], "members": [{"member": "1.56% of the Sb sites (2.3×10²⁰ cm⁻³)", "note": "In r²SCAN and LAK the gap is inverted.", "r²SCAN": 0.0, "TASK": 0.0, "LAK": 0.0}, {"member": "3.12% of the Sb sites (4.5×10²⁰ cm⁻³)", "note": "In HSE06, r²SCAN, TASK and LAK the gap is inverted.", "HSE06": 0.0, "r²SCAN": 0.0, "TASK": 0.0, "LAK": 0.0}, {"member": "6.25% of the Sb sites (9.0×10²⁰ cm⁻³)", "note": "In HSE06, r²SCAN, TASK and LAK the gap is inverted.", "HSE06": 0.0, "r²SCAN": 0.0, "TASK": 0.0, "LAK": 0.0}], "agreement": {"margin": 0.15, "all methods": {"on_each_member's_sign": {"agree": 0, "disagree": 0, "too_close_to_tell": 3}, "on_each_pair's_order": {"agree": 0, "disagree": 0, "too_close_to_tell": 3}}, "TASK against r²SCAN": {"on_each_member's_sign": {"agree": 0, "disagree": 0, "too_close_to_tell": 3}, "on_each_pair's_order": {"agree": 0, "disagree": 0, "too_close_to_tell": 3}, "mean_difference": 0.0, "mean_absolute_difference_as_percent_of_the_mean_size": null, "mean_absolute_difference_in_changes_between_members_as_percent_of_their_mean_size": null}, "LAK against r²SCAN": {"on_each_member's_sign": {"agree": 0, "disagree": 0, "too_close_to_tell": 3}, "on_each_pair's_order": {"agree": 0, "disagree": 0, "too_close_to_tell": 3}, "mean_difference": 0.0, "mean_absolute_difference_as_percent_of_the_mean_size": null, "mean_absolute_difference_in_changes_between_members_as_percent_of_their_mean_size": null}, "HSE06 against r²SCAN": {"on_each_member's_sign": {"agree": 0, "disagree": 0, "too_close_to_tell": 2}, "on_each_pair's_order": {"agree": 0, "disagree": 0, "too_close_to_tell": 1}, "mean_difference": 0.0, "mean_absolute_difference_as_percent_of_the_mean_size": null, "mean_absolute_difference_in_changes_between_members_as_percent_of_their_mean_size": null}}}, {"quantity": "the gap between the cell's own filled and empty bands, at the undoped lattice, in eV"}, {"quantity": "the change in the gap between the host's band edges, at the undoped lattice, in eV", "methods_and_checks": ["Plane-wave PAW calculations in VASP 6.6.1 (our patched build) of ordered supercells with the undoped lattice, on r²SCAN's structures (with rVV10 in a layered host), with no spin–orbit coupling. Our own script unfolds their bands onto the host's. None of these functionals has the carriers' dynamical screening, which narrows a real doped crystal's gap, and only the hybrid has part of their exchange. The gap's narrowing by carriers missed our check: for Si in β-Ga₂O₃ and Zn in GaAs, HSE06 gave only about 12% of that inferred from measurements, and the meta-GGAs about 5%. For 11 isovalent dopants in tetrahedral hosts and In₂O₃, HSE06's change of gap, with the lattice free, always had the measured sign, and a median error of 0.02 eV, or 18% (15 to 34% in the meta-GGAs). It missed our check on the differences between one host's dopants. The array's shape matters. For 147 dopants in two shapes of cell, scaled to one concentration, r²SCAN's change of gap differed by a median of 0.012 eV (28% of it), and for one in ten by over 0.04 eV, or more than its own size. The edges are the host's own, at Γ and at Γ, and each is the mean of any states that the dopant splits, at one k-point of the cell. Its own states, a split-off one or another valley may lie further into the gap."], "members": [{"member": "1.56% of the Sb sites (2.3×10²⁰ cm⁻³)", "note": "In r²SCAN and LAK the gap is inverted.", "r²SCAN": -0.377, "TASK": -0.403, "LAK": -0.42}, {"member": "3.12% of the Sb sites (4.5×10²⁰ cm⁻³)", "note": "In HSE06, r²SCAN, TASK and LAK the gap is inverted.", "HSE06": -0.514, "r²SCAN": -0.512, "TASK": -0.54, "LAK": -0.551}, {"member": "6.25% of the Sb sites (9.0×10²⁰ cm⁻³)", "note": "In HSE06, r²SCAN, TASK and LAK the gap is inverted.", "HSE06": -0.728, "r²SCAN": -0.712, "TASK": -0.756, "LAK": -0.751}], "agreement": {"margin": 0.01, "all methods": {"on_each_member's_sign": {"agree": 3, "disagree": 0}, "on_each_pair's_order": {"agree": 3, "disagree": 0}}, "TASK against r²SCAN": {"on_each_member's_sign": {"agree": 3, "disagree": 0}, "on_each_pair's_order": {"agree": 3, "disagree": 0}, "mean_difference": -0.0327, "mean_absolute_difference_as_percent_of_the_mean_size": 6.1, "mean_absolute_difference_in_changes_between_members_as_percent_of_their_mean_size": 5.4}, "LAK against r²SCAN": {"on_each_member's_sign": {"agree": 3, "disagree": 0}, "on_each_pair's_order": {"agree": 3, "disagree": 0}, "mean_difference": -0.0403, "mean_absolute_difference_as_percent_of_the_mean_size": 7.6, "mean_absolute_difference_in_changes_between_members_as_percent_of_their_mean_size": 1.2}, "HSE06 against r²SCAN": {"on_each_member's_sign": {"agree": 2, "disagree": 0}, "on_each_pair's_order": {"agree": 1, "disagree": 0}, "mean_difference": -0.009, "mean_absolute_difference_as_percent_of_the_mean_size": 1.5, "mean_absolute_difference_in_changes_between_members_as_percent_of_their_mean_size": 7.0}}}, {"quantity": "the change in the gap once the lattice is free, in eV", "methods_and_checks": ["Plane-wave PAW calculations in VASP 6.6.1 (our patched build) of ordered supercells with the undoped lattice, on r²SCAN's structures (with rVV10 in a layered host), with no spin–orbit coupling. Our own script unfolds their bands onto the host's. None of these functionals has the carriers' dynamical screening, which narrows a real doped crystal's gap, and only the hybrid has part of their exchange. The gap's narrowing by carriers missed our check: for Si in β-Ga₂O₃ and Zn in GaAs, HSE06 gave only about 12% of that inferred from measurements, and the meta-GGAs about 5%. For 11 isovalent dopants in tetrahedral hosts and In₂O₃, HSE06's change of gap, with the lattice free, always had the measured sign, and a median error of 0.02 eV, or 18% (15 to 34% in the meta-GGAs). It missed our check on the differences between one host's dopants. The array's shape matters. For 147 dopants in two shapes of cell, scaled to one concentration, r²SCAN's change of gap differed by a median of 0.012 eV (28% of it), and for one in ten by over 0.04 eV, or more than its own size. The edges are the host's own, at Γ and at Γ, and each is the mean of any states that the dopant splits, at one k-point of the cell. Its own states, a split-off one or another valley may lie further into the gap. To that is added the undoped host's change of gap, in r²SCAN, under the strain that would free the doped cell."], "members": [{"member": "1.56% of the Sb sites (2.3×10²⁰ cm⁻³)", "note": "In r²SCAN and LAK the gap is inverted.", "r²SCAN": -0.309, "TASK": -0.335, "LAK": -0.352}, {"member": "3.12% of the Sb sites (4.5×10²⁰ cm⁻³)", "note": "In HSE06, r²SCAN, TASK and LAK the gap is inverted.", "HSE06": -0.377, "r²SCAN": -0.374, "TASK": -0.403, "LAK": -0.414}, {"member": "6.25% of the Sb sites (9.0×10²⁰ cm⁻³)", "note": "In HSE06, r²SCAN, TASK and LAK the gap is inverted.", "HSE06": -0.455, "r²SCAN": -0.439, "TASK": -0.483, "LAK": -0.478}], "agreement": {"margin": 0.01, "all methods": {"on_each_member's_sign": {"agree": 3, "disagree": 0}, "on_each_pair's_order": {"agree": 3, "disagree": 0}}, "TASK against r²SCAN": {"on_each_member's_sign": {"agree": 3, "disagree": 0}, "on_each_pair's_order": {"agree": 3, "disagree": 0}, "mean_difference": -0.033, "mean_absolute_difference_as_percent_of_the_mean_size": 8.8, "mean_absolute_difference_in_changes_between_members_as_percent_of_their_mean_size": 13.8}, "LAK against r²SCAN": {"on_each_member's_sign": {"agree": 3, "disagree": 0}, "on_each_pair's_order": {"agree": 3, "disagree": 0}, "mean_difference": -0.0407, "mean_absolute_difference_as_percent_of_the_mean_size": 10.9, "mean_absolute_difference_in_changes_between_members_as_percent_of_their_mean_size": 3.1}, "HSE06 against r²SCAN": {"on_each_member's_sign": {"agree": 2, "disagree": 0}, "on_each_pair's_order": {"agree": 1, "disagree": 0}, "mean_difference": -0.0095, "mean_absolute_difference_as_percent_of_the_mean_size": 2.3, "mean_absolute_difference_in_changes_between_members_as_percent_of_their_mean_size": 20.0}}}, {"quantity": "the lattice's mean linear strain over the dopants' density, in Å³", "methods_and_checks": ["r²SCAN in VASP 6.6.1 (our patched build): the stress of an ordered supercell, relaxed at the undoped lattice, over the host's stiffness. Against measured lattices, for 17 dopants in Si, Ge, diamond, GaAs, GaSb and two oxides, the median error in the strain over the dopants' density was 0.25 Å³, or 9%, with every sign right, which passed our check. In those oxides, Nb's in SrTiO₃ was 1% too large, and Sn's in In₂O₃ 37% too small. It has no layered host."], "members": [{"member": "1.56% of the Sb sites (2.3×10²⁰ cm⁻³)", "note": "In r²SCAN and LAK the gap is inverted.", "r²SCAN": -16.54}, {"member": "3.12% of the Sb sites (4.5×10²⁰ cm⁻³)", "note": "In HSE06, r²SCAN, TASK and LAK the gap is inverted.", "r²SCAN": -16.66}, {"member": "6.25% of the Sb sites (9.0×10²⁰ cm⁻³)", "note": "In HSE06, r²SCAN, TASK and LAK the gap is inverted.", "r²SCAN": -16.56}]}]}